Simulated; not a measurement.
{"formula": "La4Bi2O9", "space_group": "P1", "property": "Raman spectrum", "method": {"name": "harmonic modes at Γ, from force constants, Born charges and Raman tensors by perturbation theory in r²SCAN, with Placzek's formula for a powder's areas at 532 nm and 300 K, off resonance", "program": "The DFT code, with our own scripts for the modes, their symmetries and their areas", "known_error": "In our tests on 40 insulators, half of 110 measured Raman lines were met within 1.4%, and nine in ten within 7%; the line of largest area was the one that is measured strongest in 8 of 10 crystals (whose spectra we took from memory), and no efficiency was set against a measured one."}, "notes": ["Strongest means of largest area. Widths aren't calculated, and a narrow line may stand taller.", "Only a few kinds of bond are examined in naming a mode's motion, so it may also stretch others.", "The vibrations are calculated without spin–orbit coupling, which can shift them with such heavy atoms.", "Stability away from Γ wasn't calculated.", "The remaining notes are on the crystal's structure and ground state.", "With spin–orbit coupling a gap in r²SCAN is usually too narrow, so it needn't be nearer the real one than the gap without."], "caution": "The crystal's structure or ground state is in some doubt; see the notes after the results.", "structure": {"cell": {"a": 5.815, "b": 5.842, "c": 9.325, "alpha": 108.78, "beta": 93.94, "gamma": 92.45}, "sites": [["La", "1a", 0, 0, 0], ["La", "1a", 0.0092, 0.3597, 0.723], ["La", "1a", 0.0465, 0.6783, 0.3611], ["La", "1a", 0.5638, 0.4941, 0.0176], ["Bi", "1a", 0.4609, 0.8434, 0.7441], ["Bi", "1a", 0.6219, 0.0811, 0.3179], ["O", "1a", 0.1668, 0.598, 0.5796], ["O", "1a", 0.2702, 0.1703, 0.8591], ["O", "1a", 0.2928, 0.7077, 0.9003], ["O", "1a", 0.3832, 0.7468, 0.2599], ["O", "1a", 0.7608, 0.6578, 0.844], ["O", "1a", 0.7666, 0.1747, 0.8648], ["O", "1a", 0.8241, 0.8332, 0.1748], ["O", "1a", 0.837, 0.3302, 0.2028], ["O", "1a", 0.8519, 0.0498, 0.4926]], "relaxed_in": "r²SCAN", "starting_structure": "a calculated one from the Materials Project"}, "values": {"lines_allowed_by_symmetry": 42, "strongest_line_cm-1": 84, "strongest_line_percent_of_area": 11, "strongest_line_efficiency_1e-9_per_cm_per_sr": 110, "total_efficiency_1e-9_per_cm_per_sr": 950, "lines": [{"frequency_cm-1": 50, "symmetry": "A", "area_percent_of_strongest": null, "kinetic_energy_and_motion": "Bi 49%, La 36%, O 15%"}, {"frequency_cm-1": 59, "symmetry": "A", "area_percent_of_strongest": 31, "kinetic_energy_and_motion": "Bi 66%, La 25%"}, {"frequency_cm-1": 75, "symmetry": "A", "area_percent_of_strongest": 10, "kinetic_energy_and_motion": "Bi 64%, O 22%"}, {"frequency_cm-1": 84, "symmetry": "A", "area_percent_of_strongest": 100, "kinetic_energy_and_motion": "La 44%, Bi 31%, O 25%"}, {"frequency_cm-1": 95, "symmetry": "A", "area_percent_of_strongest": 8, "kinetic_energy_and_motion": "La 52%, Bi 29%, O 20%"}, {"frequency_cm-1": 98, "symmetry": "A", "area_percent_of_strongest": 9, "kinetic_energy_and_motion": "Bi 35%, La 34%, O 30%"}, {"frequency_cm-1": 105, "symmetry": "A", "area_percent_of_strongest": 9, "kinetic_energy_and_motion": "La 61%, Bi 20%, O 19%"}, {"frequency_cm-1": 115, "symmetry": "A", "area_percent_of_strongest": 12, "kinetic_energy_and_motion": "La 49%, Bi 28%, O 23%"}, {"frequency_cm-1": 121, "symmetry": "A", "area_percent_of_strongest": 7, "kinetic_energy_and_motion": "La 82%"}, {"frequency_cm-1": 129, "symmetry": "A", "area_percent_of_strongest": 5, "kinetic_energy_and_motion": "La 64%, O 22%"}, {"frequency_cm-1": 135, "symmetry": "A", "area_percent_of_strongest": 12, "kinetic_energy_and_motion": "La 63%, O 21%, Bi 16%"}, {"frequency_cm-1": 141, "symmetry": "A", "area_percent_of_strongest": 5, "kinetic_energy_and_motion": "La 53%, O 32%, Bi 15%"}, {"frequency_cm-1": 152, "symmetry": "A", "area_percent_of_strongest": 5, "kinetic_energy_and_motion": "La 53%, O 25%, Bi 22%"}, {"frequency_cm-1": 155, "symmetry": "A", "area_percent_of_strongest": 15, "kinetic_energy_and_motion": "La 62%, O 30%"}, {"frequency_cm-1": 174, "symmetry": "A", "area_percent_of_strongest": 38, "kinetic_energy_and_motion": "La 50%, O 42%"}, {"frequency_cm-1": 178, "symmetry": "A", "area_percent_of_strongest": 20, "kinetic_energy_and_motion": "O 52%, La 43%"}, {"frequency_cm-1": 181, "symmetry": "A", "area_percent_of_strongest": 15, "kinetic_energy_and_motion": "La 48%, O 44%"}, {"frequency_cm-1": 197, "symmetry": "A", "area_percent_of_strongest": 8, "kinetic_energy_and_motion": "La 62%, O 34%"}, {"frequency_cm-1": 204, "symmetry": "A", "area_percent_of_strongest": 21, "kinetic_energy_and_motion": "O 64%, La 31%"}, {"frequency_cm-1": 210, "symmetry": "A", "area_percent_of_strongest": 5, "kinetic_energy_and_motion": "O 66%, La 28%"}, {"frequency_cm-1": 218, "symmetry": "A", "area_percent_of_strongest": 29, "kinetic_energy_and_motion": "O 77%, La 16%"}, {"frequency_cm-1": 231, "symmetry": "A", "area_percent_of_strongest": 20, "kinetic_energy_and_motion": "O 84%"}, {"frequency_cm-1": 239, "symmetry": "A", "area_percent_of_strongest": 22, "kinetic_energy_and_motion": "O 79%"}, {"frequency_cm-1": 271, "symmetry": "A", "area_percent_of_strongest": 6, "kinetic_energy_and_motion": "O 93%"}, {"frequency_cm-1": 276, "symmetry": "A", "area_percent_of_strongest": 22, "kinetic_energy_and_motion": "O 92%"}, {"frequency_cm-1": 287, "symmetry": "A", "area_percent_of_strongest": 28, "kinetic_energy_and_motion": "O 96%"}, {"frequency_cm-1": 292, "symmetry": "A", "area_percent_of_strongest": 20, "kinetic_energy_and_motion": "O 92%"}, {"frequency_cm-1": 295, "symmetry": "A", "area_percent_of_strongest": 15, "kinetic_energy_and_motion": "O 94%"}, {"frequency_cm-1": 324, "symmetry": "A", "area_percent_of_strongest": 26, "kinetic_energy_and_motion": "O 91%"}, {"frequency_cm-1": 328, "symmetry": "A", "area_percent_of_strongest": 29, "kinetic_energy_and_motion": "O 92%"}, {"frequency_cm-1": 345, "symmetry": "A", "area_percent_of_strongest": 43, "kinetic_energy_and_motion": "O 94%"}, {"frequency_cm-1": 350, "symmetry": "A", "area_percent_of_strongest": 47, "kinetic_energy_and_motion": "O 97%"}, {"frequency_cm-1": 378, "symmetry": "A", "area_percent_of_strongest": 15, "kinetic_energy_and_motion": "O 98%"}, {"frequency_cm-1": 406, "symmetry": "A", "area_percent_of_strongest": 31, "kinetic_energy_and_motion": "O 98%; stretches Bi–O"}, {"frequency_cm-1": 425, "symmetry": "A", "area_percent_of_strongest": 48, "kinetic_energy_and_motion": "O 99%"}, {"frequency_cm-1": 432, "symmetry": "A", "area_percent_of_strongest": 31, "kinetic_energy_and_motion": "O 99%"}, {"frequency_cm-1": 451, "symmetry": "A", "area_percent_of_strongest": 34, "kinetic_energy_and_motion": "O 97%; stretches Bi–O"}, {"frequency_cm-1": 520, "symmetry": "A", "area_percent_of_strongest": 6, "kinetic_energy_and_motion": "O 98%; stretches Bi–O"}, {"frequency_cm-1": 530, "symmetry": "A", "area_percent_of_strongest": 13, "kinetic_energy_and_motion": "O 97%; stretches Bi–O"}, {"frequency_cm-1": 543, "symmetry": "A", "area_percent_of_strongest": 9, "kinetic_energy_and_motion": "O 99%"}, {"frequency_cm-1": 548, "symmetry": "A", "area_percent_of_strongest": 11, "kinetic_energy_and_motion": "O 97%"}, {"frequency_cm-1": 583, "symmetry": "A", "area_percent_of_strongest": 52, "kinetic_energy_and_motion": "O 96%; stretches Bi–O"}], "optical_modes_by_where_symmetry_allows_them": {"Raman and infrared": "42A"}, "mean_electronic_permittivity": 4.08}, "ground_state": {"method": "r²SCAN", "program": "dft", "energy_above_hull_meV_per_atom": 96, "magnetic_order": "none"}, "notes_on_the_results": {"notes": ["Its lines under 50 cm⁻¹ aren't counted among the strongest, in the shares or in the efficiencies. They lie close to the laser's own line, and their areas go nearly as the inverse square of an unsure frequency. As calculated, and in percent of the strongest line above 50 cm⁻¹, the area is 54 at 50 cm⁻¹.", "In the vibration at 84 cm⁻¹, with the largest move of an atom taken as 0.1 Å, the first-order changes of length include −0.06 to +0.10 Å for Bi–O (2.09 to 2.49 Å long, and changing most at 2.42) and −0.07 to +0.05 Å for La–O (2.28 to 2.69 Å long, and changing most at 2.69).", "For the three strongest lines above 50 cm⁻¹, the sites with at least 15% of the kinetic energy are: La4 (29%) and Bi1 (21%) in the A line at 84 cm⁻¹; O9 (45%) and O7 (35%) in the A line at 583 cm⁻¹; O3 (43%), O2 (21%) and O6 (15%) in the A line at 425 cm⁻¹. An element's sites are numbered in the structure's order.", "Polar modes are given at their transverse frequencies, with only the Raman area that is scattered within about 15 cm⁻¹ of those. Their longitudinal and oblique waves scatter at other frequencies, up to 604 cm⁻¹, and are left out of the lines, the total and the shares.", "The remaining notes are on the crystal's structure and ground state.", "The crystal's relaxation moved far from the starting structure.", "Without spin–orbit coupling, a wide gap in r²SCAN of an oxide of Bi is typically within about 10% of the measured edge of absorption."]}, "run_times": {"this_property": ["r²SCAN DFPT Γ-point phonons, permittivity and Born charges with their ground state (15 atoms, 36 k-points, further k-points of its own for the field's response): 65 s on 16 vCPUs (AMD EPYC).", "r²SCAN DFPT Raman tensors and χ⁽²⁾ with their ground state (15 atoms, 18 k-points, further k-points of its own for the field's response): 94 s on 16 vCPUs (AMD EPYC).", "Together these used 42 vCPU-minutes."]}}